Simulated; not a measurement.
{"material": "amorphous C₅₂Si₂₅H₂₃ at 2.574 g/cm³", "nominal_atomic_percent": {"C": 52.0, "H": 23.0, "Si": 25.0}, "how_its_cells_were_made": "Learned potentials (NEPs) cooled 6 melts of about 122 atoms (starting temperature 3900 to 4000 K) at 8.5 to 35 K/ps, at the stated density. Of several coolings of each, the amorphous one of lowest energy was annealed by the learned potential PET-MAD. The amorphous ones were 5 from NEP89 and 1 from the NEP fitted to PBEsol. VASP, in r²SCAN+rVV10 without spin, then relaxed each glass's atoms at 0 K. Springs hindered gas molecules from forming while it was hot. The density is an input. So fast a quench leaves far more dangling bonds than a real film has, and the composition may really crystallise or unmix.", "cell": "Number 5 of 6. One cell's values scatter about the glass's.", "atoms_in_the_cell": {"C": 64, "H": 28, "Si": 31}, "structure": {"method": "A learned potential's quench, last relaxed in r²SCAN+rVV10 by our DFT code.", "cubic_cell_side_angstrom": 10.246, "positions_angstrom": {"C": [[0.94, 0.39, 7.24], [5.36, 0.95, 8.85], [3.61, 1.05, 6.94], [5.21, 5.16, 1.53], [6.03, 3.94, 1.92], [7.69, 2.3, 5.25], [0.64, 3.01, 5.63], [5.81, 8.18, 6.41], [8.45, 1.2, 5.92], [8.7, 0.81, 9.35], [2.18, 5.9, 6.25], [6.82, 7.99, 3.74], [1.56, 9.39, 0.61], [8.1, 0.97, 0.39], [7.12, 10.24, 0.75], [6.68, 3.12, 5.93], [9.35, 2.03, 8.68], [0.27, 5.33, 9.85], [7.77, 5.91, 5.94], [8.23, 2.73, 3.89], [9.65, 8.34, 1.47], [8.57, 1.93, 1.34], [2.35, 3.4, 7.95], [6.65, 1.37, 2.68], [6.1, 6.31, 1.05], [9.54, 4.84, 7.25], [0.38, 9.41, 3.92], [3.63, 8.06, 2.65], [4.82, 0.35, 7.57], [0.47, 1.22, 2.72], [5.06, 3.12, 2.75], [7.96, 7.27, 8.79], [2.46, 3.59, 0.87], [7.93, 8.68, 9.37], [0.86, 8.13, 1.15], [5.6, 1.99, 3.49], [5.21, 3.42, 8.01], [6.95, 9.03, 0.06], [8.7, 8.91, 6.4], [1.07, 0.37, 3.65], [9.83, 2.69, 1.0], [0.76, 8.19, 4.49], [0.64, 2.45, 2.1], [5.02, 10.02, 2.16], [7.93, 10.2, 6.15], [7.94, 1.97, 2.62], [4.86, 5.56, 4.8], [6.27, 0.36, 1.82], [3.78, 8.15, 4.08], [0.16, 2.4, 9.78], [7.89, 4.38, 9.85], [2.26, 0.74, 4.41], [2.86, 6.55, 0.32], [4.51, 8.81, 1.82], [8.79, 9.73, 8.92], [5.05, 2.42, 9.14], [3.78, 2.35, 6.1], [6.59, 3.27, 7.36], [2.45, 3.86, 3.49], [0.58, 7.62, 8.35], [2.85, 8.57, 6.55], [3.87, 3.49, 7.1], [1.71, 3.5, 2.18], [8.86, 5.04, 5.95]], "H": [[3.96, 9.19, 4.41], [10.19, 7.48, 4.58], [7.15, 3.68, 10.21], [9.59, 9.47, 3.63], [7.73, 7.44, 4.0], [4.54, 0.38, 2.94], [9.35, 9.36, 1.25], [4.04, 2.49, 9.51], [9.38, 8.13, 2.49], [2.47, 9.18, 0.04], [2.62, 1.02, 9.51], [1.84, 10.09, 1.4], [6.72, 7.98, 2.67], [0.86, 9.89, 10.18], [6.44, 0.84, 8.85], [9.85, 0.72, 2.31], [9.09, 8.63, 5.42], [0.76, 1.49, 9.93], [6.94, 6.46, 1.75], [4.0, 4.53, 9.39], [6.98, 9.04, 4.01], [6.41, 3.32, 1.12], [4.99, 0.41, 9.72], [2.95, 2.63, 0.68], [3.21, 0.59, 3.88], [4.34, 2.7, 2.01], [5.67, 2.68, 10.0], [9.01, 7.69, 0.87]], "Si": [[4.4, 8.75, 7.49], [6.52, 4.85, 5.11], [9.33, 4.52, 0.77], [3.93, 5.25, 6.35], [10.03, 1.7, 6.78], [9.6, 3.84, 4.54], [2.26, 1.46, 8.15], [1.14, 6.91, 10.04], [8.25, 3.52, 8.27], [9.59, 6.24, 8.48], [1.12, 4.36, 6.79], [3.67, 4.94, 0.53], [5.38, 1.83, 5.21], [6.08, 10.09, 6.17], [5.49, 7.97, 0.51], [2.29, 2.55, 4.86], [4.18, 4.67, 3.31], [2.16, 7.26, 7.55], [2.23, 7.12, 2.01], [7.44, 4.31, 3.14], [3.95, 7.21, 9.19], [2.33, 7.54, 5.11], [6.92, 5.91, 9.61], [9.22, 5.69, 2.77], [2.34, 10.23, 6.11], [10.06, 9.21, 7.69], [5.36, 7.4, 4.75], [7.51, 7.5, 6.92], [1.4, 3.83, 9.57], [5.19, 5.34, 8.28], [1.21, 5.19, 3.02]]}}, "density": {"method": "It's an input.", "g_per_cm3": 2.57}, "pressure": {"method": "The static pressure at that density, in r²SCAN+rVV10 by our DFT code.", "known_error": "It was within 1.5 GPa of VASP's in 19 films. It depends on the quench, and isn't a prediction of a deposited film's stress.", "gpa": 6.2}, "thermal_conductivity": {"method": "Calculated by the harmonic theory of Allen and Feldman, in r²SCAN+rVV10 without spin, by our plane-wave PAW DFT code. That relaxed the cell's atoms again at its volume, to 0.003 eV/Å, and found its force constants by perturbation theory, at 500 eV and the k-point (¼, ¼, ¼). They were interpolated to 4×4×4 wavevectors. The long-ranged forces of the Born charges are left out in this cell, where the filled and empty levels at that k-point, which may be a defect's, lie within 0.5 eV, and the levels there are smeared by 0.05 eV. A mode's diffusivity sums its couplings to the others by the heat flux, and we gave that sum's delta function a Gaussian's standard deviation of 1.9 meV, which is four spacings of the lower half of the modes. The modes have Bose–Einstein statistics, and the structure is frozen at every temperature. Anharmonicity, the long free paths of sound waves, any electrons' heat and a film's interfaces are left out.", "known_error": "It failed its check, and can read far too low. For 17 films of silicon nitride, silicon and carbon at room temperature, it gave a median 0.7 of the measured value, and 0.4 to 1.0 for eight in ten. It told them apart no better than one constant does. Hydrogenated silicon came out at a third of the measured value, and a bulk diamond-like carbon at under a tenth. Three carbon films read 0.8 to 1.5 at room temperature, and 0.4 to 0.9 at 100 K.", "cautions": ["Some of these results are doubtful; see the notes after them."], "at_300_k_w_per_m_k": 1.1, "along_x_y_and_z_at_300_k_w_per_m_k": [1.12, 1.2, 0.989], "by_temperature_w_per_m_k": {"100 K": 0.431, "150 K": 0.685, "200 K": 0.872, "250 K": 1.01, "300 K": 1.1, "400 K": 1.22, "500 K": 1.29, "600 K": 1.34}, "notes_on_the_results": {"cautions": ["In this cell, halving or doubling the Gaussian changes the value at 100 K by 18%."]}}, "run_times": ["r²SCAN+rVV10 relaxation, perturbation theory and Allen–Feldman sums in our DFT code (123 atoms): 452 s on 16 vCPUs (AMD EPYC)."]}